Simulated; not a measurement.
{"formula": "YV6Sn6", "space_group": "P6/mmm", "property": "relaxed structure and formation energy", "method": {"name": "r²SCAN", "program": "dft", "known_error": "On alloys and other crystals with few anions or none in our tests, it missed measured formation enthalpies by 0.05 eV per atom and volumes by 1.5% on average. Its competing phases and elements may have used one too. Put on one zero, their energies agreed within 0.13 meV per atom in nine of ten, but about one magnetic run in fifty ended in another state."}, "notes": ["A learned potential took the relaxation's first steps, and DFT finished it. No distortion of lower symmetry was looked for, except any that an order of spins or orbitals brings, so the crystal may be unstable against one.", "The values with spin–orbit coupling rest on a further run, with no atom moved. All the others leave it out.", "The hull is built from a list of measured and predicted phases of these elements, in the same method. Most of those were relaxed by a learned potential and then loosely by DFT, which in a few left the potential's cell as it was.", "In our tests the cohesive energies of 22 transition metals missed by 0.4 eV per atom on average, and a compound carries its elements' errors in proportion.", "The states at the Fermi level are averaged over about 0.1 eV.", "A label such as Sn1 counts that element's sites, in the structure's order.", "Our list of phases has no other structure of this formula, so none was compared.", "r²SCAN puts grey tin, the reference for Sn, about 0.1 eV per atom too far below white tin, the metal (against the real difference in Mehl et al., arXiv:2010.07168). So a metal's formation energy can be about 0.1 eV too high for each Sn atom, as our fit to measured intermetallics also finds, with a wide scatter. That changes its energy above the hull only where elemental Sn is a competing phase."], "values": {"formation_energy_eV_per_atom": -0.258, "energy_above_hull_meV_per_atom": 8, "cohesive_energy_eV_per_atom": 4.24, "band_gap_eV": 0.0, "states_at_fermi_level_per_eV_per_atom": 0.31, "unenhanced_sommerfeld_coefficient_mJ_per_K2_per_mol_of_atoms": 0.73, "density_g_per_cm3": 7.67, "volume_Å3_per_atom": 18.42, "magnetic_order": "none", "formation_energy_with_spin_orbit_eV_per_atom": -0.257, "band_gap_with_spin_orbit_eV": 0.0, "states_at_fermi_level_with_spin_orbit_per_eV_per_atom": 0.31, "dimensions_of_bonding": 3, "is_polar": false, "nearest_neighbours_Å": {"V–V": 2.74, "V–Sn": 2.78, "Y–Sn": 3.04}, "neighbours": {"Y": "8 Sn (2 at 3.04 and 6 at 3.16 Å) and 12 V at 3.57 Å", "V": "4 V at 2.74 Å, 6 Sn (2 at 2.78, 2 at 2.81 and 2 at 2.84 Å) and 2 Y at 3.57 Å [distorted icosahedron]", "Sn1": "6 V at 2.78 Å, 3 Y at 3.16 Å and 3 Sn at 3.16 Å", "Sn2": "6 V at 2.81 Å and 9 Sn (3 at 3.16 and 6 at 3.53 Å)", "Sn3": "6 V at 2.84 Å, 1 Y at 3.04 Å and 7 Sn (1 at 3.14 and 6 at 3.53 Å)"}, "lowest_mixture_of_other_formulas": [{"formula": "V2Sn", "space_group": "I4/mmm", "share_of_atoms": 0.692, "formation_energy_eV_per_atom": -0.17, "structure_is_from": "OQMD"}, {"formula": "Y2Sn5", "space_group": "Pmmn", "share_of_atoms": 0.269, "formation_energy_eV_per_atom": -0.549, "structure_is_by_analogy": true}, {"formula": "Sn", "share_of_atoms": 0.038}], "energy_above_that_mixture_meV_per_atom": 8}, "structure": {"cell": {"a": 5.477, "c": 9.219}, "sites": [["Y", "1a", 0, 0, 0], ["V", "6i", 0.5, 0, 0.2486], ["Sn", "2c", "1/3", "2/3", 0], ["Sn", "2d", "1/3", "2/3", 0.5], ["Sn", "2e", 0, 0, 0.3296]], "relaxed_in": "r²SCAN", "before_relaxation": {"source": "a calculated one from the Materials Project", "space_group": "P6/mmm", "cell": {"a": 5.479, "c": 9.229}, "sites": [["Y", "1a", 0, 0, 0], ["V", "6i", 0.5, 0, 0.2486], ["Sn", "2c", "1/3", "2/3", 0], ["Sn", "2d", "1/3", "2/3", 0.5], ["Sn", "2e", 0, 0, 0.3297]]}}, "measured": ["Measurements find no magnetic order, down to 2 K, by magnetisation measurements, on a single crystal (Pokharel et al., arXiv:2109.07394, 2021)."], "notes_on_the_results": {"notes": ["The formation energy is relative to hcp Y (ferromagnetic in r²SCAN, unlike the real metal; the moments lower it by about 40 meV per atom), bcc V and grey Sn.", "The relaxed crystal is itself among the listed phases, one from the Materials Project, and the Materials Project or the COD lists a sample in its space group.", "No lower state came from starting with parallel spins."]}, "run_times": {"relaxation_and_ground_state": ["r²SCAN single point, 5 runs (13 atoms): from 10 s (75 k-points, spin-polarised) to 22 s (196 k-points, spin-polarised, light settings) on 4 vCPUs, summing to 84 s.", "r²SCAN relaxation (13 atoms, 196 k-points, 5 steps): 9 s on 16 vCPUs (AMD EPYC).", "r²SCAN single point with band energies (13 atoms, 245 k-points, bands at 90 k-points): 12 s on 16 vCPUs (AMD EPYC).", "r²SCAN single point with density of states (13 atoms, 108 k-points, 864-point k-mesh for the density of states): 15 s on 4 vCPUs (AMD EPYC).", "r²SCAN+SOC single point with density of states (13 atoms, 108 k-points, 864-point k-mesh for the density of states): 30 s on 16 vCPUs (AMD EPYC).", "Together these used 20 vCPU-minutes."]}}